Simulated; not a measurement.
{"formula": "SrZnIrO5", "space_group": "C2/c", "property": "refractive index and optical absorption", "method": {"name": "r²SCAN by independent particles, moved to HSE06's gap, without excitons, local fields, phonons or spin–orbit coupling", "program": "dft", "known_error": "We have no test on magnets, and in our tests on 54 other crystals with direct gaps over 1.2 eV, it missed the refractive index measured below the gap by 3% on average."}, "notes": ["Spin–orbit coupling, which is left out, may change the gap and this spectrum.", "The onsets share the error of HSE06's gap. In our one test on a magnet of a 4d or 5d metal HSE06's gap was about 2 eV wider than the measured one, and in 44 magnetic insulators of 3d metals it missed by 0.7 eV on average.", "The remaining notes are on the crystal's structure and ground state.", "With spin–orbit coupling a gap in r²SCAN is usually too narrow, so it needn't be nearer the real one than the gap without.", "The magnetic orders were compared without spin–orbit coupling, which is strong on Ir, and can change which is lowest.", "r²SCAN can choose the wrong magnetic order, or give one to a crystal that really has none."], "caution": "Some of these results are doubtful; see the notes after them.", "values": {"refractive_index_at_long_wavelengths": 2.8, "electronic_permittivity": 7.85, "refractive_index_at_589_nm": 3.91, "refractive_index_at_589_nm_by_polarisation": {"at 51° from a": 3.65, "along b": 3.71, "at 30° from c": 4.35}, "birefringence_at_long_wavelengths": 0.193, "birefringence_at_589_nm": 0.696, "abbe_number": null, "onset_of_direct_absorption_at_1_per_μm_eV": 1.62, "onset_above_band_gap_eV": 0.15, "onset_of_direct_absorption_at_10_per_μm_eV": 1.8, "direct_absorption_at_589_nm_per_μm": 22, "efficiency_of_an_ideal_solar_cell_0.5_μm_thick_by_direct_absorption_percent": 26.6}, "structure": {"cell": {"a": 6.605, "b": 9.383, "c": 7.229, "beta": 111.18}, "sites": [["Sr", "4e", 0, 0.3392, 0.25], ["Zn", "4e", 0, 0.6876, 0.25], ["Ir", "4a", 0, 0, 0], ["O", "4e", 0, 0.069, 0.25], ["O", "8f", 0.1, 0.1883, 0.5923], ["O", "8f", 0.2021, 0.4419, 0.9364]], "relaxed_in": "r²SCAN", "starting_structure": "a calculated one from the Alexandria database"}, "ground_state": {"method": "r²SCAN", "program": "dft", "energy_above_hull_meV_per_atom": 29, "magnetic_order": "antiferromagnetic"}, "notes_on_the_results": {"notes": ["Every transition is moved up by 1.05 eV, which makes the least direct gap 1.62 eV, as in HSE06. The band gap in HSE06 is 1.47 eV, and without phonons nothing is absorbed between the two.", "The transition across r²SCAN's least direct gap is weak: its Kane energy 2|p|²/m is 0.02 eV, as a mean over polarisations. No transition at that point up to 3.0 eV higher has a mean Kane energy of 1 eV.", "The polarisations' onsets lie close together: their spread, from where one reaches 1 per μm to where all do, is 0.01 eV.", "Up to 9 eV, the mean ε₂, smoothed, has 5 peaks, of which the lowest in energy and the most prominent are 14 at 2.2 eV, 9.9 at 3.4 eV, 4.2 at 7.2 eV and 3.6 at 8.7 eV.", "Light of 589 nm lies above the direct gap, so the index there is the real part of a complex one, which we haven't tested and which can change fast with the wavelength. The mean index doesn't rise from 656 nm to 486, where it is 3.73 and 2.09, so it has no Abbe number.", "Sunlight (AM1.5G) offers 29.9 mA/cm² above the band gap of 1.47 eV, of which a film 500 nm thick on a mirror, with no reflection at its front, absorbs 24.6 by direct transitions. With only the radiative loss of a perfect absorber with that gap, a film's efficiency would be 26.6%. That is as uncertain as the absorption near the edge.", "The shift exceeds the gap that it corrects, so the strength of the absorption near the edge is uncertain. Where that absorption is strong, the index is uncertain too, even at long wavelengths. In a magnet one shift for all transitions is crude, and those within an ion's own shell, which colour many such crystals, are missing. If p, d or f levels of Ir form a band edge, spin–orbit coupling mixes them, which can brighten a weak or forbidden transition, though not one that parity forbids.", "HSE06 can hold up moments and open a false gap in a compound of a 4d or 5d metal that is really a metal, as many ruthenates and molybdates are.", "The remaining notes are on the crystal's structure and ground state.", "The ground state's band edges weren't searched for again with spin–orbit coupling, so its gap with that may be too wide.", "Without a U, the gap in r²SCAN of a compound with moments on an open d shell can be several times too narrow."]}, "run_times": {"this_property": ["HSE06 single point with band energies (32 atoms, 24 k-points, bands at 7 k-points, spin-polarised): 2.2 min on 16 vCPUs (AMD EPYC).", "r²SCAN single point with independent-particle optics, 2 runs (32 atoms, 96 k-points, spin-polarised): 52 s (1 k-point for the optics, 81 empty bands) and 34 min (132 empty bands) on 16 vCPUs (AMD EPYC).", "Together these used 9.9 vCPU-hours."]}}